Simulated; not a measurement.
{"formula": "K4Nb2S11", "space_group": "Pca2_1", "property": "band gap", "method": {"name": "HSE06, without phonons or spin–orbit coupling, but for the values that name the coupling", "program": "dft", "known_error": "In our tests on 150 semiconductors to which it gave 1 to 4 eV, HSE06 missed the measured gap by 0.3 eV on average, and was up to about 1 eV too narrow in ionic ones."}, "notes": ["Coordinates of k are in the reciprocal axes of the conventional cell."], "values": {"band_gap_eV": 2.28, "gap_type": "direct", "valence_top_at": "zone-boundary point k = (0, 0.5, 0)", "conduction_bottom_at": "zone-boundary point k = (0, 0.5, 0)", "least_direct_gap_eV": 2.28, "band_gap_with_spin_orbit_eV": 2.27}, "structure": {"cell": {"a": 13.093, "b": 7.417, "c": 17.83}, "sites": [["K", "4a", 0.038, 0.2102, 0], ["K", "4a", 0.0853, 0.1824, 0.2973], ["K", "4a", 0.2121, 0.8024, 0.1504], ["K", "4a", 0.226, 0.6494, 0.8983], ["Nb", "4a", 0.0635, 0.259, 0.7453], ["Nb", "4a", 0.1211, 0.2046, 0.5562], ["S", "4a", 0.0192, 0.4737, 0.6432], ["S", "4a", 0.0221, 0.0237, 0.6498], ["S", "4a", 0.0478, 0.7609, 1.0016], ["S", "4a", 0.0608, 0.4025, 0.4502], ["S", "4a", 0.0836, 0.7463, 0.309], ["S", "4a", 0.1023, 0.5817, 0.7313], ["S", "4a", 0.1636, 0.0113, 0.8003], ["S", "4a", 0.184, 0.2559, 0.8538], ["S", "4a", 0.1904, 0.9745, 0.493], ["S", "4a", 0.2355, 0.415, 0.0725], ["S", "4a", 0.2473, 0.2347, 0.6604]], "relaxed_in": "r²SCAN+rVV10", "starting_structure": "a measured one from the Crystallography Open Database"}, "ground_state": {"method": "r²SCAN+rVV10", "program": "dft", "energy_above_hull_meV_per_atom": 0, "band_gap_eV": 1.62, "magnetic_order": "none"}, "notes_on_the_results": {"notes": ["The conduction bands are as low at a point near k = (0.22, 0.5, 0), to within 0.01 eV.", "The gap with spin–orbit coupling is HSE06's, less the 0.01 eV that the coupling takes from the gap in r²SCAN on this structure."]}, "run_times": {"this_property": ["HSE06 single point with band energies (68 atoms, 4 k-points, bands at 7 k-points): 10 min on 32 vCPUs (Intel Xeon).", "r²SCAN single point, 2 runs (68 atoms): 29 s (6 k-points) and 45 s (45 k-points) on 16 vCPUs (AMD EPYC).", "r²SCAN single point with band energies, 2 runs (68 atoms, 6 k-points): 69 s (bands at 31 k-points) and 2.0 min (bands at 29 k-points) on 16 vCPUs.", "r²SCAN+SOC single point with band energies (68 atoms, 6 k-points, with a search for the band edges over many further k-points): 26 min on 16 vCPUs (Intel Xeon).", "Together these used 14 vCPU-hours.", "Of these, the runs added for a study of the band edges with spin–orbit coupling (methods run: r²SCAN, r²SCAN+SOC) used 8.1 vCPU-hours.", "A calculation may also rest on runs that weren't added for it."]}}